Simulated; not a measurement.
{"formula": "Ni4Ge3Si", "space_group": "P2_1/m", "property": "surface energy and work function", "of": {"face": "(0 0 1)", "termination": "Ge, with Ni at 0.65 Å and Ni at 1.33 Å beneath it as cut"}, "method": {"name": "r²SCAN on a slab", "program": "dft", "known_error": "In our r²SCAN tests, work functions were 0.2 eV too low on average and up to 0.7 (37 faces of 16 crystals), and five elements' mean surface energies within 21% of measurement; compounds' are untested."}, "notes": ["The slab has no spin, so any moment that Ni would take up at the face is left out.", "The surface stress is rough: in our test on one face of a metal, it went from 0.8 to 1.9 N/m with the mesh and the thickness.", "The cut breaks 22.2 Ni–Ge (2.33 to 2.51 Å), 11.1 Ge–Ge (2.80 Å) and 11.1 Ni–Ni (2.84 Å) bonds per nm², for the two new faces together.", "The slab is bare and stoichiometric. A learned potential (PET-OMat) chose its cut and starting positions, from which r²SCAN relaxed it. A reconstruction may have been missed, and no other thickness was tried."], "values": {"surface_energy_J_per_m2": 1.53, "work_function_eV": 4.54, "tensile_surface_stress_averaged_over_directions_N_per_m": 0.5, "outer_atoms_move_out_from_slab_middle_A": {"Ge": -0.08}}, "structure": {"cell": {"a": 5.28, "b": 3.406, "c": 11.514, "beta": 90.03}, "sites": [["Ni", "2e", 0.001, 0.25, 0.0984], ["Ni", "2e", 0.482, 0.25, 0.1567], ["Ni", "2e", 0.502, 0.25, 0.6577], ["Ni", "2e", 0.9933, 0.25, 0.5986], ["Ge", "2e", 0.3103, 0.25, 0.4579], ["Ge", "2e", 0.3122, 0.25, 0.9554], ["Ge", "2e", 0.8114, 0.25, 0.2903], ["Si", "2e", 0.8144, 0.25, 0.7921]], "relaxed_in": "r²SCAN", "starting_structure": "an ordered model of a disordered alloy, made by putting other elements into a structure from the Materials Project or the Crystallography Open Database and relaxing it with the learned potential PET-OMat", "slab": {"atoms": 16, "thickness_A": 11.5, "surface_cell": {"a": 3.41, "b": 5.28, "gamma": 90.0}}}, "ground_state": {"method": "r²SCAN", "program": "dft", "energy_above_hull_meV_per_atom": 21, "magnetic_order": "none"}, "notes_on_the_results": {"notes": ["Another cut of this face gives 1.59 J/m²."]}, "run_times": {"this_property": ["The learned potential PET-OMat, first guess at the structure, which DFT may not use (16 atoms): 7 s on 4 vCPUs (AMD EPYC).", "The learned potential PET-OMat, screening and relaxations of candidate slabs, 4 runs (at most 112 atoms): from 50 s (1 face) to 3.2 min (14 faces) on 16 vCPUs, summing to 6.6 min.", "r²SCAN relaxation in a fixed cell, 5 runs (cell with vacuum, 5 steps): from 15 s (16 atoms, 77 k-points) to 62 s (32 atoms, 44 k-points) on 16 vCPUs (AMD EPYC), summing to 2.9 min.", "r²SCAN single point, 8 runs: from 14 s (16 atoms, 176 k-points, cell with vacuum) to 68 s (48 atoms, 80 k-points, cell with vacuum) on 16 vCPUs (AMD EPYC), summing to 4.8 min.", "Together these used 3.8 vCPU-hours.", "These runs were for 5 cuts of its faces together."]}}